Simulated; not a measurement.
{"step": "Mo(CO)* → Mo* + CO*", "face": "Mo(111)", "about": "Part of a network of reactions for the thermal atomic layer deposition of Mo on itself. The slab was cut from the crystal at rev-vdW-DF2's lattice (a = 3.149 Å), and is 9.7 Å thick, with its lowest 50% of atoms held. In rev-vdW-DF2 its surface energy is 8% above that of the lowest face that was tried, (110). In rev-vdW-DF2's tests of this slab with Cl, CO and an adatom, a finer k-mesh than the energies' moved an energy of adsorption by up to 0.03 eV (1.5%), a wider cell (where the site was the same) by 0.010 eV (0.6%), and more held layers by 0.06 eV (3.7%), where the percentages are of those energies' mean size.", "method": "Plane-wave PAW DFT in our DFT code. rev-vdW-DF2 made the structures and vibrations, from starts that learned potentials proposed, and r²SCAN+rVV10, optB88-vdW and RPBE are single points on those structures. optB88-vdW is close kin to rev-vdW-DF2, so their agreement shows little, and RPBE has no dispersion, so it binds large fragments too weakly. A star marks what is adsorbed. Each fragment is alone in its cell on a clean face, where a film that grows is crowded and rough. Energies are electronic, with no zero-point energy unless they say so. The slab is Mo84, with its lowest 42 atoms held, in a cell of 1.20 nm² by 25 Å, with a dipole correction. Its k-mesh is 2×2 shifted for structures and 3×3 shifted for energies, which are extrapolated from a Gaussian smearing of 0.2 eV. Each energy had a search for lower electronic states. rev-vdW-DF2's also tested for a magnet, and the other methods have spin only where it found one. Wavenumbers are with the slab held still, so by the reduced mass the stretch of a bond to one of its atoms is too low, by up to about half where that atom is much the lighter. Reactants and products are each at their lowest found, and apart, from runs that aren't among those timed here. Atoms count as bonded within 1.22 times the sum of their covalent radii plus 0.1 Å, and hollows of different stacking aren't told apart.", "search": "The learned potential PET-MAD began 18 scans and 40 guesses with the bonds half made, and refined the lowest, which it also tried at 24 other places. Another learned potential climbed from 32 copies of the lowest tops. DFT tried 4 of the lowest paths, and a lower one may exist. Moves between sites and conformers are taken to be faster than the step. One calculator jumped between all these structures, which is the likely cause of any warning on its trajectory's energy.", "known_errors": ["Against 15 barriers of small molecules on Ru, Rh, Ir and NiAl, derived from measurements (three are those of functionals that match molecular beams, one of them RPBE), the mean absolute error was 0.41 eV (46% of the mean size) in rev-vdW-DF2, 0.50 (55%) in r²SCAN+rVV10, 0.35 (39%) in optB88-vdW and 0.16 (18%) in RPBE. On average rev-vdW-DF2 put the 7 from the gas 0.56 eV (77%) too low, the 5 splittings on the surface 0.29 eV (31%) too low and the 3 recombinations 0.28 eV (22%) too high. In rev-vdW-DF2, 29 differences between them of over 0.2 eV (0.87 on average) were 58% off, and 86% had the right sign. So rev-vdW-DF2 missed our pass mark (0.2 eV and 25%, with differences under 50% off and 85% right in sign). RPBE met it. Trends between faces are barely tested. No measured case had a halogen, a precursor or a large ligand, or was on Mo or a silicide.", "In all 26 whole reactions that were checked against tabulated enthalpies (of metal halides, carbonyls and RuO₄), all four methods put the way from the gaseous precursor to the film too far uphill, by a mean 1.6 to 1.9 eV a molecule (47% to 57% of the mean size). Their spread doesn't show this error, and how it's shared among the steps is unknown.", "A random 162 steps were searched again on PET-MAD alone, about three times as hard and from another seed. In rev-vdW-DF2 its top was over 0.1 eV lower (about 14% of a typical barrier) in 24, and that much higher in 11. Only 10 of the lower ones were converged saddles that lead to the products, and those were at most 0.5 eV lower.", "As a test of the program alone, VASP made r²SCAN+rVV10 single points on the same structures for 1099 steps of smaller fragments without spin. Its barriers differed from our DFT code's by a mean 0.004 eV (0.6% of their mean size), and by at most 0.03."], "outcome": "The top is a saddle that was converged on DFT's forces, with a negative curvature along its mode. DFT relaxations from its two sides gave the structures before and after it. Those could stop at 0.05 eV/Å, so either may be a shelf and no true minimum.", "top_above_the_reactants_eV": {"rev-vdW-DF2": 0.13, "r²SCAN+rVV10": 0.2, "optB88-vdW": 0.13, "RPBE": 0.17, "range": "0.07 eV, 44% of their mean size (0.07 eV without RPBE)"}, "reaction_energy_eV": {"rev-vdW-DF2": -0.26, "r²SCAN+rVV10": -0.15, "optB88-vdW": -0.23, "RPBE": -0.24, "range": "0.11 eV, 50% of their mean size (0.11 eV without RPBE)", "signs": "agree"}, "rates": {"about": "By transition-state theory, at kT/h over the highest in free energy of the top and the two sides, with no tunnelling, diffusion or count of equivalent paths. Where two fragments meet, a constant is per site, and is to be multiplied by both coverages. The adsorbate's atoms vibrate harmonically on a rigid slab, with imaginary modes and those under 50 cm⁻¹ raised to that, which understates the entropy of what is loosely bound.", "°C": [200, 300, 400], "forward": {"rev-vdW-DF2_zero_point_change_to_the_top_eV": -0.01, "rev-vdW-DF2_prefactor_over_the_top_at_300_°C_per_s": "2.3e+12", "log10_rate_constant_per_s": {"rev-vdW-DF2": [11.1, 11.3, 11.5], "r²SCAN+rVV10": [10.3, 10.7, 11.0], "optB88-vdW": [11.1, 11.3, 11.5], "RPBE": [10.7, 11.0, 11.2], "range": [0.8, 0.6, 0.5], "range_without_RPBE": [0.8, 0.6, 0.5]}}, "backward": {"rev-vdW-DF2_zero_point_change_to_the_top_eV": 0.0, "rev-vdW-DF2_prefactor_over_the_top_at_300_°C_per_s": "3.0e+12", "log10_rate_constant_per_s": {"rev-vdW-DF2": [8.3, 9.0, 9.5], "r²SCAN+rVV10": [8.7, 9.4, 9.9], "optB88-vdW": [8.6, 9.3, 9.8], "RPBE": [8.1, 8.9, 9.4], "range": [0.6, 0.5, 0.5], "range_without_RPBE": [0.4, 0.4, 0.4]}}}, "in_rev-vdW-DF2": {"apart": {"Mo(CO)*": "Mo to 7 Mo; C to 1 Mo; O to 2 Mo", "Mo*": "Mo to 7 Mo", "CO*": "C to 4 Mo; O to 1 Mo"}, "along_the_path": {"before": {"eV_against_the_top_on_the_structures_mesh": -0.15, "parting_Mo1–C2_Å": 1.97, "bonded": "Mo to 7 Mo; C to 1 Mo; O to 2 Mo"}, "top": {"eV_against_the_top_on_the_structures_mesh": 0.0, "parting_Mo1–C2_Å": 2.43, "bonded": "Mo to 7 Mo; C to 2 Mo; O to 2 Mo"}, "after": {"eV_against_the_top_on_the_structures_mesh": -0.3, "parting_Mo1–C2_Å": 3.71, "bonded": "Mo to 7 Mo; C to 4 Mo; O to 1 Mo"}}, "at_the_top": {"bonds_to_the_slab_Å": {"Mo1–Mo(s)": [2.42, 2.64, 2.75, 2.75, 2.94, 3.06, 3.09], "C2–Mo(s)": [2.0, 2.21], "O3–Mo(s)": [2.31, 2.32]}, "own_bonds_Å": {"Mo1–C2": 2.43, "C2–O3": 1.28}, "bader_charge_e": -1.01, "bader_charges_e": {"Mo1": 0.06, "C2": 0.07, "O3": -1.14}, "work_function_eV": {"clean": 4.27, "with_it": 4.38}, "d_band_centre_of_the_bonded_atoms_when_clean_eV": -0.16, "largest_move_of_a_slab_atom_Å": 0.24, "wavenumbers_cm-1": "87i 120 136 197 215 242 369 499 1253", "structure_Å": "Mo1 0.00 0.00 0.87; C2 1.68 -1.71 1.25; O3 1.38 -2.93 1.48; Mo(s) 0.02 0.09 -1.55; Mo(s) -2.57 0.60 -0.69; Mo(s) 0.82 -2.36 -0.69; Mo(s) 1.69 2.07 -0.67; Mo(s) -0.89 2.48 0.07; Mo(s) 2.64 -0.32 0.19; Mo(s) -1.75 -1.80 0.06; Mo(s) 1.68 -4.73 0.08"}}, "run_times": ["a search for a fragment's poses with the learned potential PET-MAD (87 atoms): 414 s on 16 vCPUs (Intel Xeon).", "a search for a step's saddles with the learned potential PET-MAD (87 atoms): 810 s on 16 vCPUs (AMD EPYC).", "rev-vdW-DF2 search for a saddle and its ends in our DFT code, with the learned potential PET-MAD choosing the steps, 2 runs (87 atoms): 1,568 to 2,215 s each on 16 vCPUs (AMD EPYC, Intel Xeon).", "rev-vdW-DF2 relaxation of a slab in our DFT code (84 atoms): 71 s on 16 vCPUs (Intel Xeon).", "rev-vdW-DF2 single point on a slab in our DFT code, with a search for lower electronic states, 3 runs (84 to 87 atoms): 55 to 929 s each on 16 vCPUs (AMD EPYC, Intel Xeon).", "r²SCAN+rVV10 single point on a slab in our DFT code, with a search for lower electronic states, 2 runs (84 to 87 atoms): 183 to 233 s each on 16 vCPUs (AMD EPYC).", "optB88-vdW single point on a slab in our DFT code, with a search for lower electronic states, 2 runs (84 to 87 atoms): 81 to 113 s each on 16 vCPUs (AMD EPYC, Intel Xeon).", "RPBE single point on a slab in our DFT code, with a search for lower electronic states, 2 runs (84 to 87 atoms): 74 to 168 s each on 16 vCPUs (AMD EPYC, Intel Xeon).", "searches for saddles and their ends with a learned potential, and not DFT (87 atoms): 24 s on one shared H100.", "rev-vdW-DF2 force constants of an adsorbate by finite differences in our DFT code (87 atoms): 530 s on 16 vCPUs (Intel Xeon)."]}